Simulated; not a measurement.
{"material": "amorphous Ga₀.₉Nb₀.₁O₁.₆ on GaN", "family": "amorphous insulators on GaN and silicon carbide", "design": {"channel": "GaN", "host": "Ga", "guest": "Nb", "share": 0.1, "nitrogen": 0}, "what": "one periodic stack of amorphous Ga₀.₉Nb₀.₁O₁.₆ and GaN(0001), with two interfaces", "formula": "Ga163Nb5H18N120O86", "method": "Quenched from the melt with the learned potential PET-MAD, and partly relaxed in r²SCAN with the channel's inner planes held. The barriers use this stack's line-up, HSE06 edges for the channel, and dielectric-dependent PBE0 edges for the vibrating glass. The channel is two mirrored halves, whose backs are capped with hydrogen and face each other across a gap.", "check_against_measurements": {"summary": "Barriers for holes were compared with 18 photoemission values from three groups, mostly of simple oxides on GaN. A change of insulator within one group's values was 0.63 eV off, against 1.03 eV for predicting no change, but among the metal oxides alone it was hardly better than predicting no change. Barriers for electrons failed the same check (1.6 eV off, no better than no change), and oxynitrides, the interface's own dipole and the other properties are unchecked.", "properties": {"barrier for holes": {"bar": "missed, with an error in a change of 0.63 eV, where 0.5 was allowed and predicting no change gives 1.03", "least_change_taken_as_resolved": "0.65 eV"}}, "failed": {"barrier for electrons": "an error in a change of 1.63 eV, against a bar of 0.50 and 1.60 for predicting no change"}}, "known_limit": "Against 12 measured cases on GaN and SiC, ten of this method's conduction edges were within about 0.8 eV, as often high as low. MgO's was about 3 eV too low, and that of an oxide of Al and Ti 1.5 eV too high. So a change in the barrier for electrons between insulators was no better than predicting none.", "caveats": ["By our own rule, a cell is partly crystallised if its cations' strongest Bragg peak is over half a perfect crystal's. Glassy ones have 0.15 to 0.4 of it, and some lie between.", "The hybrid's gaps of these glasses can miss those of real films by about 2 eV either way. Silica's is 9.9 eV against a measured 8.9 (Afanas'ev and Stesmans, 2000), and MgO's barriers on GaN are 2.3 eV for holes and 0.1 for electrons, against a measured 1.2 and 2.8 (Supardan and colleagues, 2019)."], "against_photoemission": "This very pair wasn't compared. In the check's Ga₂O₃ on GaN, the insulator's conduction edge over the channel's valence edge is 0.38 eV below one group's measured value, and the barrier for holes is within 0.1 eV of one group's measured value. This design may miss by another amount.", "quench_ps": 14.4, "partly_crystallised": false, "strongest_bragg_peak_of_the_cations": 0.223, "barriers_ev": {"electrons": 0.328, "holes": 1.652}, "r2scan_gap_at_one_k_point_ev": 2.397, "largest_force_left_ev_angstrom": 0.144, "structure_from_learned_potential": {"lattice_angstrom": [[9.567, 5.524, 0.0], [-9.567, 5.524, 0.0], [0.0, 0.0, 46.02]], "sites_fractional": [["Ga", 0.995, 0.4975, 0.6104], ["Ga", 0.1606, 0.8287, 0.608], ["Ga", 0.0013, 0.9998, 0.6112], ["Ga", 0.1693, 0.34, 0.6108], ["Ga", 0.3439, 0.6693, 0.6084], ["Ga", 0.3341, 0.1667, 0.6106], ["Ga", 0.4953, 0.4963, 0.6098], ["Ga", 0.6682, 0.8396, 0.609], ["Ga", 0.4974, 0.0009, 0.6077], ["Ga", 0.6637, 0.3322, 0.6089], ["Ga", 0.8185, 0.6606, 0.6106], ["Ga", 0.8336, 0.1731, 0.6092], ["N", 0.1682, 0.6632, 0.5972], ["N", 0.3275, 0.9968, 0.5951], ["N", 0.1678, 0.1699, 0.5976], ["N", 0.333, 0.5, 0.5944], ["N", 0.5036, 0.8394, 0.5942], ["N", 0.498, 0.3309, 0.5952], ["N", 0.6577, 0.668, 0.595], ["N", 0.8389, 0.0068, 0.5961], ["N", 0.6643, 0.1675, 0.5947], ["N", 0.8303, 0.5002, 0.5959], ["N", 0.991, 0.8276, 0.5964], ["N", 0.0016, 0.3367, 0.5959], ["Ga", 0.1669, 0.6656, 0.5538], ["Ga", 0.3328, 0.0, 0.553], ["Ga", 0.167, 0.1674, 0.5543], ["Ga", 0.3335, 0.4997, 0.5529], ["Ga", 0.5009, 0.8341, 0.5526], ["Ga", 0.4996, 0.3329, 0.5533], ["Ga", 0.6651, 0.6667, 0.5532], ["Ga", 0.8345, 0.0011, 0.5536], ["Ga", 0.6665, 0.167, 0.5529], ["Ga", 0.8329, 0.5003, 0.5535], ["Ga", 0.9979, 0.8324, 0.5537], ["Ga", 0.0007, 0.3339, 0.5536], ["N", 0.0, 0.5, 0.5393], ["N", 0.1667, 0.8333, 0.5393], ["N", 0.0, 0.0, 0.5393], ["N", 0.1667, 0.3333, 0.5393], ["N", 0.3333, 0.6667, 0.5393], ["N", 0.3333, 0.1667, 0.5393], ["N", 0.5, 0.5, 0.5393], ["N", 0.6667, 0.8333, 0.5393], ["N", 0.5, 0.0, 0.5393], ["N", 0.6667, 0.3333, 0.5393], ["N", 0.8333, 0.6667, 0.5393], ["N", 0.8333, 0.1667, 0.5393], ["Ga", 0.0, 0.5, 0.4968], ["Ga", 0.1667, 0.8333, 0.4968], ["Ga", 0.0, 0.0, 0.4968], ["Ga", 0.1667, 0.3333, 0.4968], ["Ga", 0.3333, 0.6667, 0.4968], ["Ga", 0.3333, 0.1667, 0.4968], ["Ga", 0.5, 0.5, 0.4968], ["Ga", 0.6667, 0.8333, 0.4968], ["Ga", 0.5, 0.0, 0.4968], ["Ga", 0.6667, 0.3333, 0.4968], ["Ga", 0.8333, 0.6667, 0.4968], ["Ga", 0.8333, 0.1667, 0.4968], ["N", 0.1667, 0.6667, 0.4829], ["N", 0.3333, 1.0, 0.4829], ["N", 0.1667, 0.1667, 0.4829], ["N", 0.3333, 0.5, 0.4829], ["N", 0.5, 0.8333, 0.4829], ["N", 0.5, 0.3333, 0.4829], ["N", 0.6667, 0.6667, 0.4829], ["N", 0.8333, 1.0, 0.4829], ["N", 0.6667, 0.1667, 0.4829], ["N", 0.8333, 0.5, 0.4829], ["N", 0.0, 0.8333, 0.4829], ["N", 1.0, 0.3333, 0.4829], ["Ga", 0.1667, 0.6667, 0.4404], ["Ga", 0.3333, 1.0, 0.4404], ["Ga", 0.1667, 0.1667, 0.4404], ["Ga", 0.3333, 0.5, 0.4404], ["Ga", 0.5, 0.8333, 0.4404], ["Ga", 0.5, 0.3333, 0.4404], ["Ga", 0.6667, 0.6667, 0.4404], ["Ga", 0.8333, 1.0, 0.4404], ["Ga", 0.6667, 0.1667, 0.4404], ["Ga", 0.8333, 0.5, 0.4404], ["Ga", 0.0, 0.8333, 0.4404], ["Ga", 1.0, 0.3333, 0.4404], ["N", 0.0, 0.5, 0.4265], ["N", 0.1667, 0.8333, 0.4265], ["N", 0.0, 0.0, 0.4265], ["N", 0.1667, 0.3333, 0.4265], ["N", 0.3333, 0.6667, 0.4265], ["N", 0.3333, 0.1667, 0.4265], ["N", 0.5, 0.5, 0.4265], ["N", 0.6667, 0.8333, 0.4265], ["N", 0.5, 0.0, 0.4265], ["N", 0.6667, 0.3333, 0.4265], ["N", 0.8333, 0.6667, 0.4265], ["N", 0.8333, 0.1667, 0.4265], ["Ga", 0.0, 0.5, 0.3839], ["Ga", 0.1667, 0.8333, 0.3839], ["Ga", 0.0, 0.0, 0.3839], ["Ga", 0.1667, 0.3333, 0.3839], ["Ga", 0.3333, 0.6667, 0.3839], ["Ga", 0.3333, 0.1667, 0.3839], ["Ga", 0.5, 0.5, 0.3839], ["Ga", 0.6667, 0.8333, 0.3839], ["Ga", 0.5, 0.0, 0.3839], ["Ga", 0.6667, 0.3333, 0.3839], ["Ga", 0.8333, 0.6667, 0.3839], ["Ga", 0.8333, 0.1667, 0.3839], ["N", 0.1667, 0.6667, 0.37], ["N", 0.3333, 1.0, 0.37], ["N", 0.1667, 0.1667, 0.37], ["N", 0.3333, 0.5, 0.37], ["N", 0.5, 0.8333, 0.37], ["N", 0.5, 0.3333, 0.37], ["N", 0.6667, 0.6667, 0.37], ["N", 0.8333, 1.0, 0.37], ["N", 0.6667, 0.1667, 0.37], ["N", 0.8333, 0.5, 0.37], ["N", 0.0, 0.8333, 0.37], ["N", 1.0, 0.3333, 0.37], ["H", 0.3333, 1.0, 0.3479], ["H", 0.1667, 0.1667, 0.3479], ["H", 0.3333, 0.5, 0.3479], ["H", 0.5, 0.8333, 0.3479], ["H", 0.6667, 0.6667, 0.3479], ["H", 0.6667, 0.1667, 0.3479], ["H", 0.8333, 0.5, 0.3479], ["H", 0.0, 0.8333, 0.3479], ["H", 1.0, 0.3333, 0.3479], ["Ga", 0.002, 0.4992, 0.0008], ["Ga", 0.1665, 0.8283, 0.001], ["Ga", 0.0092, 0.9996, 0.0001], ["Ga", 0.1751, 0.337, 0.9988], ["Ga", 0.3336, 0.6677, 0.0014], ["Ga", 0.3412, 0.1668, 0.9993], ["Ga", 0.5026, 0.5037, 0.0003], ["Ga", 0.669, 0.8322, 0.002], ["Ga", 0.5026, 0.9953, 0.9982], ["Ga", 0.6717, 0.3343, 0.999], ["Ga", 0.8357, 0.6665, 0.0045], ["Ga", 0.8462, 0.1616, 0.9971], ["N", 0.1663, 0.6643, 0.0154], ["N", 0.3374, 0.9981, 0.0133], ["N", 0.1756, 0.1708, 0.0134], ["N", 0.3355, 0.5007, 0.0144], ["N", 0.502, 0.8329, 0.0145], ["N", 0.505, 0.3354, 0.0129], ["N", 0.6666, 0.6658, 0.0158], ["N", 0.8399, 0.9973, 0.0143], ["N", 0.6742, 0.1647, 0.0106], ["N", 0.8345, 0.4958, 0.0151], ["N", 0.0045, 0.8339, 0.0154], ["N", 0.0049, 0.3316, 0.0125], ["Ga", 0.1664, 0.6664, 0.057], ["Ga", 0.3342, 0.9998, 0.0559], ["Ga", 0.1682, 0.1678, 0.0559], ["Ga", 0.3333, 0.4997, 0.0564], ["Ga", 0.5, 0.8335, 0.0566], ["Ga", 0.5008, 0.3338, 0.0558], ["Ga", 0.6659, 0.6664, 0.0574], ["Ga", 0.8346, 0.0001, 0.0563], ["Ga", 0.6681, 0.1662, 0.0549], ["Ga", 0.8333, 0.4986, 0.057], ["Ga", 0.0012, 0.8343, 0.0571], ["Ga", 0.0006, 0.3326, 0.0556], ["N", 0.0, 0.5, 0.0703], ["N", 0.1667, 0.8333, 0.0703], ["N", 0.0, 0.0, 0.0703], ["N", 0.1667, 0.3333, 0.0703], ["N", 0.3333, 0.6667, 0.0703], ["N", 0.3333, 0.1667, 0.0703], ["N", 0.5, 0.5, 0.0703], ["N", 0.6667, 0.8333, 0.0703], ["N", 0.5, 0.0, 0.0703], ["N", 0.6667, 0.3333, 0.0703], ["N", 0.8333, 0.6667, 0.0703], ["N", 0.8333, 0.1667, 0.0703], ["Ga", 0.0, 0.5, 0.1129], ["Ga", 0.1667, 0.8333, 0.1129], ["Ga", 0.0, 0.0, 0.1129], ["Ga", 0.1667, 0.3333, 0.1129], ["Ga", 0.3333, 0.6667, 0.1129], ["Ga", 0.3333, 0.1667, 0.1129], ["Ga", 0.5, 0.5, 0.1129], ["Ga", 0.6667, 0.8333, 0.1129], ["Ga", 0.5, 0.0, 0.1129], ["Ga", 0.6667, 0.3333, 0.1129], ["Ga", 0.8333, 0.6667, 0.1129], ["Ga", 0.8333, 0.1667, 0.1129], ["N", 0.1667, 0.6667, 0.1268], ["N", 0.3333, 1.0, 0.1268], ["N", 0.1667, 0.1667, 0.1268], ["N", 0.3333, 0.5, 0.1268], ["N", 0.5, 0.8333, 0.1268], ["N", 0.5, 0.3333, 0.1268], ["N", 0.6667, 0.6667, 0.1268], ["N", 0.8333, 1.0, 0.1268], ["N", 0.6667, 0.1667, 0.1268], ["N", 0.8333, 0.5, 0.1268], ["N", 0.0, 0.8333, 0.1268], ["N", 1.0, 0.3333, 0.1268], ["Ga", 0.1667, 0.6667, 0.1693], ["Ga", 0.3333, 1.0, 0.1693], ["Ga", 0.1667, 0.1667, 0.1693], ["Ga", 0.3333, 0.5, 0.1693], ["Ga", 0.5, 0.8333, 0.1693], ["Ga", 0.5, 0.3333, 0.1693], ["Ga", 0.6667, 0.6667, 0.1693], ["Ga", 0.8333, 1.0, 0.1693], ["Ga", 0.6667, 0.1667, 0.1693], ["Ga", 0.8333, 0.5, 0.1693], ["Ga", 0.0, 0.8333, 0.1693], ["Ga", 1.0, 0.3333, 0.1693], ["N", 0.0, 0.5, 0.1832], ["N", 0.1667, 0.8333, 0.1832], ["N", 0.0, 0.0, 0.1832], ["N", 0.1667, 0.3333, 0.1832], ["N", 0.3333, 0.6667, 0.1832], ["N", 0.3333, 0.1667, 0.1832], ["N", 0.5, 0.5, 0.1832], ["N", 0.6667, 0.8333, 0.1832], ["N", 0.5, 0.0, 0.1832], ["N", 0.6667, 0.3333, 0.1832], ["N", 0.8333, 0.6667, 0.1832], ["N", 0.8333, 0.1667, 0.1832], ["Ga", 0.0, 0.5, 0.2257], ["Ga", 0.1667, 0.8333, 0.2257], ["Ga", 0.0, 0.0, 0.2257], ["Ga", 0.1667, 0.3333, 0.2257], ["Ga", 0.3333, 0.6667, 0.2257], ["Ga", 0.3333, 0.1667, 0.2257], ["Ga", 0.5, 0.5, 0.2257], ["Ga", 0.6667, 0.8333, 0.2257], ["Ga", 0.5, 0.0, 0.2257], ["Ga", 0.6667, 0.3333, 0.2257], ["Ga", 0.8333, 0.6667, 0.2257], ["Ga", 0.8333, 0.1667, 0.2257], ["N", 0.1667, 0.6667, 0.2397], ["N", 0.3333, 1.0, 0.2397], ["N", 0.1667, 0.1667, 0.2397], ["N", 0.3333, 0.5, 0.2397], ["N", 0.5, 0.8333, 0.2397], ["N", 0.5, 0.3333, 0.2397], ["N", 0.6667, 0.6667, 0.2397], ["N", 0.8333, 1.0, 0.2397], ["N", 0.6667, 0.1667, 0.2397], ["N", 0.8333, 0.5, 0.2397], ["N", 0.0, 0.8333, 0.2397], ["N", 1.0, 0.3333, 0.2397], ["H", 0.3333, 1.0, 0.2618], ["H", 0.1667, 0.1667, 0.2618], ["H", 0.3333, 0.5, 0.2618], ["H", 0.5, 0.8333, 0.2618], ["H", 0.6667, 0.6667, 0.2618], ["H", 0.6667, 0.1667, 0.2618], ["H", 0.8333, 0.5, 0.2618], ["H", 0.0, 0.8333, 0.2618], ["H", 1.0, 0.3333, 0.2618], ["O", 0.7545, 0.6559, 0.8681], ["Ga", 0.6791, 0.6743, 0.9447], ["Nb", 0.6241, 0.6889, 0.7717], ["O", 0.4747, 0.332, 0.9016], ["O", 0.4812, 0.2896, 0.6975], ["O", 0.0648, 0.0161, 0.9615], ["O", 0.4477, 0.843, 0.8867], ["O", 0.4515, 0.4352, 0.8543], ["O", 0.7634, 0.6875, 0.7497], ["O", 0.5398, 0.5429, 0.8026], ["O", 0.9882, 0.5093, 0.9611], ["O", 0.6449, 0.3242, 0.6496], ["Ga", 0.2179, 0.1518, 0.8154], ["O", 0.2531, 0.6569, 0.6816], ["Ga", 0.6942, 0.7344, 0.6708], ["O", 0.4652, 0.5947, 0.9068], ["O", 0.5429, 0.5932, 0.6888], ["Ga", 0.4695, 0.2681, 0.7377], ["O", 0.2954, 0.9127, 0.9156], ["Ga", 0.5694, 0.5232, 0.8874], ["Ga", 0.2783, 0.5337, 0.7495], ["O", 0.5039, 0.9964, 0.6481], ["O", 0.5639, 0.1557, 0.9107], ["Ga", 0.826, 0.7049, 0.8323], ["O", 0.2363, 0.3176, 0.8039], ["Ga", 0.1417, 0.654, 0.9395], ["O", 0.3023, 0.6531, 0.9623], ["Ga", 0.4602, 0.0779, 0.8267], ["Ga", 0.0888, 0.6521, 0.6709], ["Ga", 0.2392, 0.8175, 0.7272], ["O", 0.7446, 0.127, 0.746], ["Ga", 0.1981, 0.9782, 0.6697], ["Ga", 0.8374, 0.5245, 0.9437], ["O", 0.4197, 0.8725, 0.7434], ["O", 0.3008, 0.5805, 0.7945], ["Ga", 0.8807, 0.2719, 0.8252], ["Nb", 0.145, 0.862, 0.7959], ["O", 0.0399, 0.994, 0.6503], ["O", 0.5995, 0.3506, 0.7703], ["O", 0.9808, 0.1303, 0.9045], ["O", 0.321, 0.9316, 0.6937], ["Ga", 0.9114, 0.1938, 0.7252], ["O", 0.1473, 0.8922, 0.7539], ["O", 0.9629, 0.4982, 0.6508], ["O", 0.0176, 0.129, 0.7462], ["O", 0.6081, 0.8459, 0.7778], ["O", 0.7739, 0.8028, 0.8083], ["O", 0.1851, 0.7213, 0.856], ["Ga", 0.0206, 0.5047, 0.731], ["O", 0.6556, 0.165, 0.6911], ["O", 0.2718, 0.4562, 0.71], ["O", 0.0694, 0.6527, 0.7941], ["Ga", 0.0716, 0.05, 0.8819], ["O", 0.8823, 0.5256, 0.7479], ["O", 0.0408, 0.6891, 0.707], ["Ga", 0.1471, 0.0654, 0.7414], ["Ga", 0.0796, 0.2516, 0.7782], ["O", 0.8216, 0.8282, 0.9198], ["O", 0.4249, 0.693, 0.6456], ["Ga", 0.9011, 0.9856, 0.8151], ["O", 0.4427, 0.4337, 0.6477], ["O", 0.0571, 0.8735, 0.8826], ["O", 0.1893, 0.3953, 0.6496], ["Ga", 0.6611, 0.208, 0.7704], ["O", 0.3023, 0.0501, 0.805], ["Ga", 0.5199, 0.2665, 0.9342], ["O", 0.9106, 0.0028, 0.8556], ["Ga", 0.8876, 0.7262, 0.8992], ["O", 0.6732, 0.8285, 0.9619], ["O", 0.7361, 0.6218, 0.647], ["O", 0.6783, 0.3557, 0.9579], ["O", 0.8194, 0.2003, 0.6481], ["O", 0.701, 0.0022, 0.9096], ["O", 0.9013, 0.1332, 0.9596], ["Ga", 0.8862, 0.5141, 0.7867], ["O", 0.8161, 0.6555, 0.9656], ["O", 0.1238, 0.019, 0.7027], ["Nb", 0.508, 0.9747, 0.9181], ["Ga", 0.8294, 0.0866, 0.8792], ["Ga", 0.8046, 0.9703, 0.9376], ["Ga", 0.5959, 0.4542, 0.673], ["Ga", 0.7097, 0.0377, 0.6693], ["O", 0.0655, 0.0183, 0.7944], ["O", 0.3423, 0.1253, 0.65], ["O", 0.9308, 0.1595, 0.8041], ["O", 0.8429, 0.7928, 0.6962], ["O", 0.5706, 0.0615, 0.7997], ["O", 0.7822, 0.1879, 0.8568], ["Ga", 0.356, 0.6539, 0.8863], ["Ga", 0.5039, 0.1625, 0.6712], ["O", 0.7033, 0.5565, 0.9176], ["O", 0.5136, 0.1305, 0.7431], ["O", 0.5075, 0.9685, 0.9583], ["O", 0.812, 0.3261, 0.7943], ["O", 0.1962, 0.1147, 0.9147], ["Nb", 0.3378, 0.5165, 0.6735], ["Ga", 0.4089, 0.8317, 0.6716], ["O", 0.4659, 0.5903, 0.75], ["O", 0.0426, 0.4438, 0.8295], ["O", 0.2035, 0.3468, 0.9572], ["O", 0.0831, 0.3918, 0.7566], ["Ga", 0.3376, 0.529, 0.9409], ["Ga", 0.0905, 0.1745, 0.9394], ["Ga", 0.372, 0.488, 0.823], ["O", 0.5706, 0.8985, 0.6947], ["O", 0.149, 0.8126, 0.6486], ["Ga", 0.5942, 0.4099, 0.8073], ["O", 0.019, 0.813, 0.8257], ["O", 0.3316, 0.5972, 0.848], ["O", 0.7172, 0.8842, 0.6487], ["Ga", 0.8112, 0.3509, 0.6749], ["O", 0.3749, 0.0443, 0.8622], ["O", 0.7814, 0.5401, 0.8139], ["Ga", 0.955, 0.9775, 0.6858], ["Ga", 0.4022, 0.2425, 0.8669], ["Nb", 0.1923, 0.6201, 0.8236], ["O", 0.1966, 0.6415, 0.7407], ["O", 0.2145, 0.5695, 0.9132], ["Ga", 0.2104, 0.9899, 0.9412], ["O", 0.4993, 0.5353, 0.9605], ["O", 0.1594, 0.8173, 0.961], ["O", 0.7595, 0.4854, 0.6944], ["O", 0.3008, 0.2194, 0.7533], ["O", 0.2137, 0.1636, 0.855], ["Ga", 0.2291, 0.8775, 0.8776], ["Ga", 0.8487, 0.6418, 0.7184], ["Ga", 0.4675, 0.8849, 0.7814], ["O", 0.9405, 0.3581, 0.7052], ["O", 0.372, 0.1506, 0.9593], ["Ga", 0.5751, 0.0244, 0.7231], ["O", 0.3097, 0.8306, 0.8051], ["O", 0.8653, 0.0717, 0.6942], ["O", 0.5221, 0.2663, 0.8332], ["O", 0.9747, 0.6337, 0.9159]]}, "structure_after_r2scan": {"lattice_angstrom": [[9.567, 5.524, 0.0], [-9.567, 5.524, 0.0], [0.0, 0.0, 46.02]], "sites_fractional": [["Ga", 0.9931, 0.4964, 0.6113], ["Ga", 0.1588, 0.8277, 0.6082], ["Ga", 0.9985, 0.9981, 0.6106], ["Ga", 0.1665, 0.3371, 0.6092], ["Ga", 0.3422, 0.6683, 0.6079], ["Ga", 0.3323, 0.1652, 0.6104], ["Ga", 0.4936, 0.4946, 0.6089], ["Ga", 0.6656, 0.838, 0.6092], ["Ga", 0.4955, 0.9992, 0.6078], ["Ga", 0.6618, 0.331, 0.6094], ["Ga", 0.8174, 0.66, 0.6109], ["Ga", 0.8309, 0.1716, 0.61], ["N", 0.166, 0.6618, 0.5974], ["N", 0.3261, 0.9956, 0.5952], ["N", 0.1662, 0.1675, 0.5971], ["N", 0.3316, 0.4991, 0.5939], ["N", 0.5022, 0.8384, 0.594], ["N", 0.4967, 0.3291, 0.5951], ["N", 0.6572, 0.6674, 0.5951], ["N", 0.836, 0.0056, 0.5963], ["N", 0.6623, 0.1665, 0.595], ["N", 0.8288, 0.4992, 0.5964], ["N", 0.9897, 0.8264, 0.5962], ["N", 0.998, 0.3352, 0.5961], ["Ga", 0.1664, 0.6653, 0.5538], ["Ga", 0.3327, 0.9998, 0.5531], ["Ga", 0.167, 0.167, 0.554], ["Ga", 0.3335, 0.4998, 0.5525], ["Ga", 0.501, 0.8342, 0.5524], ["Ga", 0.4996, 0.3326, 0.5531], ["Ga", 0.6654, 0.6669, 0.5532], ["Ga", 0.8341, 0.0012, 0.5537], ["Ga", 0.6664, 0.167, 0.5531], ["Ga", 0.8327, 0.5002, 0.5538], ["Ga", 0.9976, 0.8321, 0.5536], ["Ga", 0.9998, 0.3338, 0.5536], ["N", 0.0, 0.5, 0.5393], ["N", 0.1667, 0.8333, 0.5393], ["N", 0.0, 0.0, 0.5393], ["N", 0.1667, 0.3333, 0.5393], ["N", 0.3333, 0.6667, 0.5393], ["N", 0.3333, 0.1667, 0.5393], ["N", 0.5, 0.5, 0.5393], ["N", 0.6667, 0.8333, 0.5393], ["N", 0.5, 0.0, 0.5393], ["N", 0.6667, 0.3333, 0.5393], ["N", 0.8333, 0.6667, 0.5393], ["N", 0.8333, 0.1667, 0.5393], ["Ga", 0.0, 0.5, 0.4968], ["Ga", 0.1667, 0.8333, 0.4968], ["Ga", 0.0, 0.0, 0.4968], ["Ga", 0.1667, 0.3333, 0.4968], ["Ga", 0.3333, 0.6667, 0.4968], ["Ga", 0.3333, 0.1667, 0.4968], ["Ga", 0.5, 0.5, 0.4968], ["Ga", 0.6667, 0.8333, 0.4968], ["Ga", 0.5, 0.0, 0.4968], ["Ga", 0.6667, 0.3333, 0.4968], ["Ga", 0.8333, 0.6667, 0.4968], ["Ga", 0.8333, 0.1667, 0.4968], ["N", 0.1667, 0.6667, 0.4829], ["N", 0.3333, 1.0, 0.4829], ["N", 0.1667, 0.1667, 0.4829], ["N", 0.3333, 0.5, 0.4829], ["N", 0.5, 0.8333, 0.4829], ["N", 0.5, 0.3333, 0.4829], ["N", 0.6667, 0.6667, 0.4829], ["N", 0.8333, 1.0, 0.4829], ["N", 0.6667, 0.1667, 0.4829], ["N", 0.8333, 0.5, 0.4829], ["N", 0.0, 0.8333, 0.4829], ["N", 1.0, 0.3333, 0.4829], ["Ga", 0.1667, 0.6667, 0.4404], ["Ga", 0.3333, 1.0, 0.4404], ["Ga", 0.1667, 0.1667, 0.4404], ["Ga", 0.3333, 0.5, 0.4404], ["Ga", 0.5, 0.8333, 0.4404], ["Ga", 0.5, 0.3333, 0.4404], ["Ga", 0.6667, 0.6667, 0.4404], ["Ga", 0.8333, 1.0, 0.4404], ["Ga", 0.6667, 0.1667, 0.4404], ["Ga", 0.8333, 0.5, 0.4404], ["Ga", 0.0, 0.8333, 0.4404], ["Ga", 1.0, 0.3333, 0.4404], ["N", 0.0, 0.5, 0.4265], ["N", 0.1667, 0.8333, 0.4265], ["N", 0.0, 0.0, 0.4265], ["N", 0.1667, 0.3333, 0.4265], ["N", 0.3333, 0.6667, 0.4265], ["N", 0.3333, 0.1667, 0.4265], ["N", 0.5, 0.5, 0.4265], ["N", 0.6667, 0.8333, 0.4265], ["N", 0.5, 0.0, 0.4265], ["N", 0.6667, 0.3333, 0.4265], ["N", 0.8333, 0.6667, 0.4265], ["N", 0.8333, 0.1667, 0.4265], ["Ga", 0.0, 0.5, 0.3839], ["Ga", 0.1667, 0.8333, 0.3839], ["Ga", 0.0, 0.0, 0.3839], ["Ga", 0.1667, 0.3333, 0.3839], ["Ga", 0.3333, 0.6667, 0.3839], ["Ga", 0.3333, 0.1667, 0.3839], ["Ga", 0.5, 0.5, 0.3839], ["Ga", 0.6667, 0.8333, 0.3839], ["Ga", 0.5, 0.0, 0.3839], ["Ga", 0.6667, 0.3333, 0.3839], ["Ga", 0.8333, 0.6667, 0.3839], ["Ga", 0.8333, 0.1667, 0.3839], ["N", 0.1667, 0.6667, 0.37], ["N", 0.3333, 1.0, 0.37], ["N", 0.1667, 0.1667, 0.37], ["N", 0.3333, 0.5, 0.37], ["N", 0.5, 0.8333, 0.37], ["N", 0.5, 0.3333, 0.37], ["N", 0.6667, 0.6667, 0.37], ["N", 0.8333, 1.0, 0.37], ["N", 0.6667, 0.1667, 0.37], ["N", 0.8333, 0.5, 0.37], ["N", 0.0, 0.8333, 0.37], ["N", 1.0, 0.3333, 0.37], ["H", 0.3333, 1.0, 0.3479], ["H", 0.1667, 0.1667, 0.3479], ["H", 0.3333, 0.5, 0.3479], ["H", 0.5, 0.8333, 0.3479], ["H", 0.6667, 0.6667, 0.3479], ["H", 0.6667, 0.1667, 0.3479], ["H", 0.8333, 0.5, 0.3479], ["H", 0.0, 0.8333, 0.3479], ["H", 1.0, 0.3333, 0.3479], ["Ga", 0.0013, 0.5009, 0.0008], ["Ga", 0.1665, 0.8299, 0.001], ["Ga", 0.0087, 0.0009, 0.0004], ["Ga", 0.175, 0.3384, 0.9992], ["Ga", 0.3333, 0.669, 0.0015], ["Ga", 0.341, 0.1683, 0.9995], ["Ga", 0.5025, 0.5058, 0.0003], ["Ga", 0.6689, 0.8347, 0.0022], ["Ga", 0.5019, 0.9966, 0.998], ["Ga", 0.6714, 0.3361, 0.9988], ["Ga", 0.8354, 0.6681, 0.0047], ["Ga", 0.8454, 0.1634, 0.9973], ["N", 0.1659, 0.6657, 0.0154], ["N", 0.3375, 0.9996, 0.0133], ["N", 0.1756, 0.1723, 0.0136], ["N", 0.3356, 0.5023, 0.0145], ["N", 0.5017, 0.8347, 0.0145], ["N", 0.505, 0.3372, 0.0128], ["N", 0.6666, 0.668, 0.0158], ["N", 0.8401, 0.9994, 0.0144], ["N", 0.6736, 0.1663, 0.0106], ["N", 0.8339, 0.4972, 0.0151], ["N", 0.0045, 0.8353, 0.0154], ["N", 0.0047, 0.3335, 0.0125], ["Ga", 0.1663, 0.6666, 0.057], ["Ga", 0.3342, 0.9999, 0.0559], ["Ga", 0.1683, 0.168, 0.056], ["Ga", 0.3333, 0.4999, 0.0565], ["Ga", 0.4999, 0.8338, 0.0566], ["Ga", 0.5008, 0.3341, 0.0558], ["Ga", 0.6658, 0.6667, 0.0574], ["Ga", 0.8346, 0.0003, 0.0564], ["Ga", 0.6679, 0.1664, 0.0549], ["Ga", 0.8332, 0.4987, 0.0569], ["Ga", 0.0012, 0.8345, 0.0572], ["Ga", 0.0006, 0.333, 0.0556], ["N", 0.0, 0.5, 0.0703], ["N", 0.1667, 0.8333, 0.0703], ["N", 0.0, 0.0, 0.0703], ["N", 0.1667, 0.3333, 0.0703], ["N", 0.3333, 0.6667, 0.0703], ["N", 0.3333, 0.1667, 0.0703], ["N", 0.5, 0.5, 0.0703], ["N", 0.6667, 0.8333, 0.0703], ["N", 0.5, 0.0, 0.0703], ["N", 0.6667, 0.3333, 0.0703], ["N", 0.8333, 0.6667, 0.0703], ["N", 0.8333, 0.1667, 0.0703], ["Ga", 0.0, 0.5, 0.1129], ["Ga", 0.1667, 0.8333, 0.1129], ["Ga", 0.0, 0.0, 0.1129], ["Ga", 0.1667, 0.3333, 0.1129], ["Ga", 0.3333, 0.6667, 0.1129], ["Ga", 0.3333, 0.1667, 0.1129], ["Ga", 0.5, 0.5, 0.1129], ["Ga", 0.6667, 0.8333, 0.1129], ["Ga", 0.5, 0.0, 0.1129], ["Ga", 0.6667, 0.3333, 0.1129], ["Ga", 0.8333, 0.6667, 0.1129], ["Ga", 0.8333, 0.1667, 0.1129], ["N", 0.1667, 0.6667, 0.1268], ["N", 0.3333, 1.0, 0.1268], ["N", 0.1667, 0.1667, 0.1268], ["N", 0.3333, 0.5, 0.1268], ["N", 0.5, 0.8333, 0.1268], ["N", 0.5, 0.3333, 0.1268], ["N", 0.6667, 0.6667, 0.1268], ["N", 0.8333, 1.0, 0.1268], ["N", 0.6667, 0.1667, 0.1268], ["N", 0.8333, 0.5, 0.1268], ["N", 0.0, 0.8333, 0.1268], ["N", 1.0, 0.3333, 0.1268], ["Ga", 0.1667, 0.6667, 0.1693], ["Ga", 0.3333, 1.0, 0.1693], ["Ga", 0.1667, 0.1667, 0.1693], ["Ga", 0.3333, 0.5, 0.1693], ["Ga", 0.5, 0.8333, 0.1693], ["Ga", 0.5, 0.3333, 0.1693], ["Ga", 0.6667, 0.6667, 0.1693], ["Ga", 0.8333, 1.0, 0.1693], ["Ga", 0.6667, 0.1667, 0.1693], ["Ga", 0.8333, 0.5, 0.1693], ["Ga", 0.0, 0.8333, 0.1693], ["Ga", 1.0, 0.3333, 0.1693], ["N", 0.0, 0.5, 0.1832], ["N", 0.1667, 0.8333, 0.1832], ["N", 0.0, 0.0, 0.1832], ["N", 0.1667, 0.3333, 0.1832], ["N", 0.3333, 0.6667, 0.1832], ["N", 0.3333, 0.1667, 0.1832], ["N", 0.5, 0.5, 0.1832], ["N", 0.6667, 0.8333, 0.1832], ["N", 0.5, 0.0, 0.1832], ["N", 0.6667, 0.3333, 0.1832], ["N", 0.8333, 0.6667, 0.1832], ["N", 0.8333, 0.1667, 0.1832], ["Ga", 0.0, 0.5, 0.2257], ["Ga", 0.1667, 0.8333, 0.2257], ["Ga", 0.0, 0.0, 0.2257], ["Ga", 0.1667, 0.3333, 0.2257], ["Ga", 0.3333, 0.6667, 0.2257], ["Ga", 0.3333, 0.1667, 0.2257], ["Ga", 0.5, 0.5, 0.2257], ["Ga", 0.6667, 0.8333, 0.2257], ["Ga", 0.5, 0.0, 0.2257], ["Ga", 0.6667, 0.3333, 0.2257], ["Ga", 0.8333, 0.6667, 0.2257], ["Ga", 0.8333, 0.1667, 0.2257], ["N", 0.1667, 0.6667, 0.2397], ["N", 0.3333, 1.0, 0.2397], ["N", 0.1667, 0.1667, 0.2397], ["N", 0.3333, 0.5, 0.2397], ["N", 0.5, 0.8333, 0.2397], ["N", 0.5, 0.3333, 0.2397], ["N", 0.6667, 0.6667, 0.2397], ["N", 0.8333, 1.0, 0.2397], ["N", 0.6667, 0.1667, 0.2397], ["N", 0.8333, 0.5, 0.2397], ["N", 0.0, 0.8333, 0.2397], ["N", 1.0, 0.3333, 0.2397], ["H", 0.3333, 1.0, 0.2618], ["H", 0.1667, 0.1667, 0.2618], ["H", 0.3333, 0.5, 0.2618], ["H", 0.5, 0.8333, 0.2618], ["H", 0.6667, 0.6667, 0.2618], ["H", 0.6667, 0.1667, 0.2618], ["H", 0.8333, 0.5, 0.2618], ["H", 0.0, 0.8333, 0.2618], ["H", 1.0, 0.3333, 0.2618], ["O", 0.7513, 0.6659, 0.868], ["Ga", 0.6795, 0.6805, 0.9453], ["Nb", 0.6231, 0.6974, 0.7717], ["O", 0.4757, 0.3361, 0.9019], ["O", 0.4768, 0.2947, 0.6976], ["O", 0.0643, 0.0197, 0.9619], ["O", 0.4438, 0.8392, 0.887], ["O", 0.4552, 0.4446, 0.8556], ["O", 0.7577, 0.6861, 0.7503], ["O", 0.5434, 0.557, 0.8047], ["O", 0.985, 0.5142, 0.9612], ["O", 0.6402, 0.3236, 0.6502], ["Ga", 0.2202, 0.1801, 0.8166], ["O", 0.2438, 0.6522, 0.6778], ["Ga", 0.6897, 0.7332, 0.671], ["O", 0.4548, 0.5934, 0.9066], ["O", 0.5379, 0.5901, 0.6885], ["Ga", 0.4613, 0.2772, 0.7381], ["O", 0.2942, 0.9193, 0.9155], ["Ga", 0.5683, 0.5289, 0.8884], ["Ga", 0.2827, 0.5383, 0.7407], ["O", 0.5002, 0.991, 0.6482], ["O", 0.5608, 0.1563, 0.9103], ["Ga", 0.8185, 0.7169, 0.8316], ["O", 0.2412, 0.3469, 0.8047], ["Ga", 0.1376, 0.6573, 0.9396], ["O", 0.3001, 0.6545, 0.9625], ["Ga", 0.4439, 0.0777, 0.8247], ["Ga", 0.0786, 0.6528, 0.672], ["Ga", 0.2232, 0.8226, 0.7283], ["O", 0.7254, 0.1238, 0.7463], ["Ga", 0.1897, 0.9775, 0.6696], ["Ga", 0.8353, 0.5288, 0.9432], ["O", 0.3976, 0.8759, 0.7472], ["O", 0.3594, 0.6848, 0.8007], ["Ga", 0.8823, 0.2924, 0.8246], ["Nb", 0.1406, 0.892, 0.7957], ["O", 0.0302, 0.9891, 0.6498], ["O", 0.5869, 0.3542, 0.7702], ["O", 0.981, 0.1398, 0.9052], ["O", 0.3147, 0.935, 0.6942], ["Ga", 0.8845, 0.1765, 0.7251], ["O", 0.1392, 0.911, 0.7531], ["O", 0.9569, 0.4955, 0.6519], ["O", 0.0094, 0.14, 0.7458], ["O", 0.6168, 0.8592, 0.77], ["O", 0.766, 0.8195, 0.8083], ["O", 0.18, 0.7281, 0.8591], ["Ga", 0.0156, 0.4916, 0.7342], ["O", 0.6453, 0.1617, 0.6916], ["O", 0.2665, 0.448, 0.7062], ["O", 0.0863, 0.6914, 0.7912], ["Ga", 0.0716, 0.0627, 0.882], ["O", 0.8913, 0.5333, 0.7504], ["O", 0.0387, 0.7125, 0.7064], ["Ga", 0.1423, 0.0809, 0.7392], ["Ga", 0.0848, 0.2633, 0.7777], ["O", 0.8195, 0.834, 0.9202], ["O", 0.4252, 0.6904, 0.6449], ["Ga", 0.8975, 0.003, 0.8154], ["O", 0.4427, 0.4334, 0.6468], ["O", 0.0528, 0.8841, 0.8826], ["O", 0.1856, 0.389, 0.6478], ["Ga", 0.6442, 0.2062, 0.7709], ["O", 0.3028, 0.084, 0.8026], ["Ga", 0.5182, 0.2667, 0.934], ["O", 0.9097, 0.0189, 0.8557], ["Ga", 0.885, 0.7338, 0.8988], ["O", 0.672, 0.8339, 0.9621], ["O", 0.7364, 0.623, 0.6476], ["O", 0.6767, 0.3592, 0.9576], ["O", 0.8111, 0.1961, 0.6489], ["O", 0.7002, 0.0103, 0.9088], ["O", 0.8985, 0.1364, 0.9597], ["Ga", 0.9065, 0.5243, 0.7904], ["O", 0.8143, 0.6581, 0.9658], ["O", 0.118, 0.0308, 0.7012], ["Nb", 0.5044, 0.975, 0.9177], ["Ga", 0.8338, 0.1056, 0.8798], ["Ga", 0.8002, 0.9755, 0.9372], ["Ga", 0.5968, 0.4566, 0.6735], ["Ga", 0.6915, 0.0312, 0.6696], ["O", 0.0652, 0.0458, 0.7954], ["O", 0.3373, 0.1232, 0.65], ["O", 0.9346, 0.1808, 0.8042], ["O", 0.8346, 0.7922, 0.6971], ["O", 0.5586, 0.053, 0.7996], ["O", 0.8046, 0.2231, 0.8587], ["Ga", 0.3412, 0.6494, 0.8863], ["Ga", 0.4961, 0.1651, 0.6725], ["O", 0.7026, 0.5636, 0.9177], ["O", 0.4988, 0.1346, 0.7429], ["O", 0.5059, 0.9714, 0.9579], ["O", 0.7913, 0.3274, 0.7949], ["O", 0.1945, 0.1195, 0.9151], ["Nb", 0.3366, 0.5152, 0.6699], ["Ga", 0.3958, 0.8301, 0.6722], ["O", 0.4557, 0.587, 0.7523], ["O", 0.0272, 0.4808, 0.82], ["O", 0.2027, 0.3495, 0.9577], ["O", 0.1067, 0.4186, 0.7594], ["Ga", 0.3351, 0.5312, 0.9412], ["Ga", 0.0885, 0.1778, 0.9399], ["Ga", 0.3801, 0.5032, 0.8262], ["O", 0.5517, 0.8934, 0.6964], ["O", 0.144, 0.8126, 0.6486], ["Ga", 0.5997, 0.4201, 0.8072], ["O", 0.0113, 0.8315, 0.8253], ["O", 0.2907, 0.5713, 0.8494], ["O", 0.7079, 0.8818, 0.6492], ["Ga", 0.8054, 0.3469, 0.6759], ["O", 0.3683, 0.0529, 0.8617], ["O", 0.7863, 0.5563, 0.8129], ["Ga", 0.9441, 0.974, 0.6849], ["Ga", 0.4063, 0.2491, 0.8668], ["Nb", 0.2003, 0.6589, 0.8239], ["O", 0.1943, 0.6413, 0.7343], ["O", 0.2048, 0.5686, 0.914], ["Ga", 0.2085, 0.9942, 0.9415], ["O", 0.4991, 0.5409, 0.9607], ["O", 0.1589, 0.8208, 0.961], ["O", 0.7592, 0.4858, 0.6956], ["O", 0.2903, 0.2393, 0.7513], ["O", 0.2155, 0.181, 0.8561], ["Ga", 0.2246, 0.8913, 0.8781], ["Ga", 0.8485, 0.6429, 0.7198], ["Ga", 0.4595, 0.8672, 0.7835], ["O", 0.9295, 0.3496, 0.7075], ["O", 0.3712, 0.1532, 0.9595], ["Ga", 0.5529, 0.0179, 0.7248], ["O", 0.2972, 0.8692, 0.8117], ["O", 0.8463, 0.0595, 0.6943], ["O", 0.5238, 0.273, 0.8329], ["O", 0.973, 0.6423, 0.9159]]}, "definitions": "The barrier for holes is the channel's valence edge less the insulator's, and that for electrons is the insulator's conduction edge less the channel's. By our own rule, the glass's valence edge passes over one filled level for every 20 anions, which in oxides usually puts it 0.2 to 0.7 eV under the highest, and with nitrogen can put it further. Its conduction edge passes over up to as many empty levels that are spread over fewer than ten atoms.", "run_times": ["r²SCAN and HSE06 on the channel's crystal (4 atoms): 11 s on 16 vCPUs (Intel Xeon).", "melt, quench and vibrations of the glass with PET-MAD, 6 runs (120 atoms): 2,551 to 3,313 s each on 4 vCPUs (AMD EPYC).", "r²SCAN relaxation of the glass in the DFT code, 6 runs (120 atoms): 232 to 789 s each on 16 vCPUs (AMD EPYC, Intel Xeon).", "levels of the glass in the DFT code, once with HSE06 and twice with dielectric-dependent PBE0, 6 runs (120 atoms): 422 to 808 s each on 16 vCPUs (AMD EPYC, Intel Xeon).", "melt and quench of the insulator on the channel with PET-MAD, 10 runs (302 atoms): 739 to 1,854 s each on 16 vCPUs (AMD EPYC, Intel Xeon).", "r²SCAN relaxation of the stack in the DFT code, 10 runs (392 atoms): 300 to 1,055 s each on 16 vCPUs (AMD EPYC, Intel Xeon)."]}